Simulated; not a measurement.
{"formula": "BaY2Si2O7F2", "space_group": "P-1", "property": "point defect", "of": {"defect": "O on F's site", "site": ["F", "2i", 0.346, 0.4817, 0.0705]}, "method": {"name": "HSE06 supercell at one k-point, with the atoms held where r²SCAN left them after a search in PBEsol, and corrected for its size", "program": "VASP 6.6.1, with our DFT code for the band gap and the permittivities, and pydefect 0.10.1 for the correction"}, "notes": ["Only the nearest neighbours are listed, so longer bonds may be left out.", "The remaining notes are on the crystal's structure and ground state.", "The gap in r²SCAN is typically 20 to 30% too narrow, by our tests."], "caution": "Some of these results are doubtful; see the notes after them.", "structure": {"cell": {"a": 5.168, "b": 6.842, "c": 11.744, "alpha": 92.96, "beta": 102.14, "gamma": 111.48}, "sites": [["Ba", "2i", 0.094, 0.3803, 0.2497], ["Y", "2i", 0.1729, 0.2017, 0.624], ["Y", "2i", 0.3166, 0.1948, 0.9559], ["Si", "2i", 0.2722, 0.9321, 0.218], ["Si", "2i", 0.372, 0.7516, 0.5656], ["O", "2i", 0.0215, 0.2737, 0.7909], ["O", "2i", 0.1272, 0.8534, 0.5558], ["O", "2i", 0.1722, 0.0587, 0.1168], ["O", "2i", 0.2942, 0.554, 0.6399], ["O", "2i", 0.3171, 0.0689, 0.3476], ["O", "2i", 0.4253, 0.7027, 0.4395], ["O", "2i", 0.448, 0.1183, 0.7846], ["F", "2i", 0.2862, 0.8261, 0.9457], ["F", "2i", 0.346, 0.4817, 0.0705]], "relaxed_in": "r²SCAN", "starting_structure": "a measured one from the Crystallography Open Database"}, "values": {"host_band_gap_eV": 6.93, "stable_charges": [1, 0, -1], "transition_levels": [{"charges": "+1/0", "above_valence_band_eV": null, "below_conduction_band_eV": null}, {"charges": "0/-1", "above_valence_band_eV": 1.94, "below_conduction_band_eV": 4.99}]}, "ground_state": {"method": "r²SCAN", "program": "our DFT code", "energy_above_hull_meV_per_atom": 0, "magnetic_order": "none"}, "notes_on_the_results": {"notes": ["Charges from +1 to −1 were calculated, in a supercell of 84 atoms whose images lie 10.0 Å apart. There, at one mean-value k-point, away from Γ, VASP relaxed about 15 defect structures with PBEsol, and then, with r²SCAN, the best at each charge that the defect held. A relaxation stops, often at its first step in the second functional, once it is predicted to gain under 4 meV more in the first or 8 meV in the second, and that gain is counted. One that runs out of steps may have up to 50 meV left. The size correction (after Kumagai and Oba) uses a static permittivity of 9.1 to 10.8 by axis. Of two sites it is on the one that is lowest at a charge of −1, by 0.05 eV in PBEsol. Its other charges were started only there, and on another site its levels may differ.", "VASP then ran HSE06 on three of the defect's structures and on the perfect cell, with the atoms held. Those are the states that were stable in r²SCAN or might become so, and the hybrid hasn't tested any other charge. The valence-band top is the perfect cell's highest level, moved by r²SCAN's step from its k-point to the true top, and the gap of 6.9 eV is HSE06's by our DFT code.", "As the Fermi level rises through the gap, the defect's charge goes from +1 to 0, then −1. (0/−1) lies 1.94 eV above the valence-band top and 4.99 eV below the conduction-band bottom.", "At a charge of −1, it has 2 Y at 2.11 to 2.14 Å, 1 F at 2.59 Å and 1 Ba at 2.60 Å, where F had 2 Y at 2.26 to 2.35 Å, 1 F at 2.49 Å and 1 Ba at 2.69 Å. At a charge of 0, with one unpaired electron and 88% of the atoms' spin on one O, it has 1 F at 2.25 Å, 2 Y at 2.27 to 2.32 Å and 1 Ba at 2.84 Å, where F had 2 Y at 2.26 to 2.35 Å, 1 F at 2.49 Å and 1 Ba at 2.69 Å. At a charge of +1, it has 1 O at 1.49 Å, 1 Y at 2.22 Å and 1 Ba at 2.62 Å, where F had 2 Y at 2.26 to 2.35 Å, 1 F at 2.49 Å and 1 Ba at 2.69 Å (of which 1 Y is now 3.68 Å away and 1 F is now 2.83 Å away), and lies 1.5 Å off the site.", "HSE06 often makes so wide a gap too narrow, by a few tenths of an eV or, in the widest, by over 2 eV, so levels may lie further from one edge or both than is given, and one just inside the true gap may be missed.", "At positive charges the search also started with this O bonded to a neighbouring atom. The sites were compared without such starts, which only the reported one had. Where that left a charge with several likely forms, r²SCAN relaxed each, and chose among them. A lower form that none of the starts leads to isn't ruled out.", "With two or more holes, this defect may have a lower structure than the search found, since the atoms around it can then bond or move in more ways than were tried. So the values that this is likeliest to change aren't given, and the others are for the structures that were found."], "on_the_method": {"known_error": "This sort of defect wasn't checked systematically, but donors' levels deeper than 0.1 eV were 0.3 eV from measured ones on average, and anion vacancies' 0.5 eV."}}, "run_times": {"this_property": ["Our DFT code, r²SCAN single point (28 atoms, 30 k-points): 21 s on 4 vCPUs (Intel Xeon Platinum 8488C).", "Our DFT code, HSE06 single point with band energies (28 atoms, 18 k-points, bands at 1 k-point): 2.9 min on 16 vCPUs (AMD EPYC).", "Our DFT code, r²SCAN single point with band energies (28 atoms, 72 k-points, bands at 4 k-points): 14 s on 16 vCPUs (AMD EPYC).", "Our DFT code, r²SCAN DFPT Γ-point phonons, permittivity and Born charges with their ground state (28 atoms, 30 k-points, further k-points of its own for the field's response): 90 s on 16 vCPUs (AMD EPYC).", "pydefect, finite-size charge corrections, 16 runs: 2 to 4 s each on 4 vCPUs, summing to 40 s.", "Its runs, timed or not, include those on the perfect crystal, and the semilocal search for the defect's structures."]}}